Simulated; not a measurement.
{"formula": "In(OH)3", "space_group": "R-3", "property": "the band gap in LAK, TASK, mTASK or HLE17, semilocal stand-ins for a hybrid", "method": {"name": "a meta-GGA made for gaps, starting from the crystal as relaxed in r²SCAN", "program": "VASP 6.6.1", "settings": {"functional": "mTASK"}, "run_in": "mTASK", "in_general": "Each meta-GGA is self-consistent on the ground state's structure and magnetic order, without spin–orbit coupling. Against measured gaps, our mean signed errors for s–p semiconductors and for insulators over 4.5 eV were: TASK +0.1 and −0.5 eV, mTASK +0.4 and +0.5, LAK −0.2 and −2.4, HLE17 −0.3 and −1.7, and r²SCAN −0.6 and −2.5. All were low for oxides with empty d shells, and TASK averaged −0.7 in oxides and fluorides. VASP gives the levels, and our own scripts find the band edges. Any check in GPAW calls Libxc through a wrapper of our own for LAK and HLE17, and makes some of its PAW files afresh.", "caveats": ["The real crystal is cubic, with each H in one of two places at random. This is an ordered model of it."]}, "values": {"band_gap_in_mTASK_in_eV": 5.16, "excess_of_the_least_direct_gap_over_the_band_gap_in_mTASK_in_eV": 0.11}, "structure": {"cell": {"a": 11.324, "c": 6.859}, "sites": [["In", "3a", 0, 0, 0], ["In", "9e", 0.5, 0, 0], ["O", "18f", 0.0074, 0.1629, 0.1759], ["O", "18f", 0.0528, 0.2732, 0.6037], ["H", "18f", 0.0235, 0.5992, 0.6505], ["H", "18f", 0.0734, 0.8807, 0.7382]], "relaxed_in": "r²SCAN", "starting_structure": "a calculated one from the Materials Project"}, "notes_on_the_results": {"notes": ["Band gap in mTASK, by VASP, on the structure that r²SCAN gave: 5.16 eV, indirect, from the zone-boundary point k = (0, 1, 0.5) to Γ. The least direct gap is 5.27 eV, at Γ. Here k is in the reciprocal axes of the conventional cell.", "Band gap in r²SCAN itself, by our DFT code in the ground state: 3.57 eV, indirect, from the zone-boundary point k = (0, 1, 0.5) to Γ."]}, "run_times": {"this_calculation": ["VASP, mTASK ground state and band-edge search (28 atoms, 32 k-points): 19 min on 16 vCPUs (AMD EPYC)."]}}